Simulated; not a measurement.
{"film": "amorphous In–Ga–Zn oxide (In:Ga:Zn = 2:3:1)", "defect": "one H in an oxygen vacancy", "series": "Single H atoms in oxygen vacancies in amorphous In–Ga–Zn oxide (In:Ga:Zn = 2:3:1), from site to site", "method": "Plane-wave PAW DFT in our DFT code, at the one k-point (¼, ¼, ¼) and at the film's own fixed lattice. r²SCAN found the structures, with the middle of a smooth cutoff at 330 eV in the searches and then at 540 eV. HSE06, DD-PBE0 and HISS are single points at those structures, at 510 eV. DD-PBE0 has 1/ε∞ = 0.282 of exact exchange, by the film's calculated ε∞, and HISS is a double range-separated hybrid. An even number of electrons was relaxed without spin, and then tested for a lower magnetic state in r²SCAN, but in the hybrids only at saddles with a narrow gap. \"HSE06, relaxed\" is no single point, but has each structure converged again in HSE06. At each charge DFT relaxed starting structures about the site, and for a full shell that stayed there a learned potential proposed more. The lowest form at the site was taken, which needn't be the lowest in the cell. Where hops were searched, it then settled, step by step, into any lower minimum that it reaches with its electrons kept, either over less than 0.2 eV or, if that minimum is no hop away, by a way no higher than its lowest hop. Values are for the settled form unless they say otherwise. Only forms with the H on metal were searched, and a hydroxyl beside trapped electrons may lie lower. Further electrons count as the defect's if a metal within 4.2 Å of the H has a good share of them, so their trap may be a new bond beside it. Some starts at −1 moved metals or an O by 1 to 3 Å to make room for one, and how fast such a form arises is unknown. The learned potential followed up only the first round of those starts, and only where that gave a new or lower form. A formation energy has the Fermi level at the conduction edge, counts O from ½O₂ and H from ½H₂ at rest, and has Kumagai and Oba's correction for a charge's images. A level (q/q′) is the Fermi level at which those charges tie. Levels are counted from the same method's conduction edge in the perfect cell, with its atoms at rest, so a negative one is in the gap and a positive one in the band. That edge is at Γ, from a 2×2×2 mesh. Electrons that spread over more than a quarter of the atoms are the band's, and give no value. Atoms' shares and charges, lengths and harmonic wavenumbers are r²SCAN's. A free energy adds the ideal gas and three modes for each atom that comes or goes, and no other change in the film's vibrations or edges. To see whether the glass itself had relaxed, each full shell's form was undone, with any missing O put back in the best of up to 25 holes. A form one hop away wasn't, and may include such a gain. It's the end of one of the lowest few hops, and others may end lower. In, Ga and Zn count as bonded to O within 2.65, 2.35 and 2.5 Å, and to H within 2.45, 2.2 and 2.25. A bond to O is broken or made if it passes that by 0.15 Å on both sides. Coordinates are in Å from the O, the vacant site, the H or the middle of two H.", "film's_making": "The film is modelled by 8 cubic, periodic and stoichiometric cells of 174 atoms, with no surface and no hydrogen of their own. A learned potential cooled each from a melt, at 10 K/ps from 1,900 to 700 K, at no pressure. r²SCAN relaxed the cells to zero pressure, though a cube keeps a shear stress of about 1 GPa, and aged them: it put a vacancy (neutral, and +2) or a proton at each O, or a hydride beside each metal atom, relaxed, undid that and relaxed again, and kept any form that was over 0.04 eV lower with no O–O or metal–metal bond. A wider search can still find lower ones. A sputtered or ALD film isn't made so, and its structure may differ.", "known_errors": "At 34 sites r²SCAN's search was repeated with twice the effort and another seed. Of their 60 forms, 49 kept their energy within 0.05 eV. Seven came out lower, by up to 0.4 eV (about 30% of r²SCAN's gap), and four higher, by up to 0.75. Forms in five compositions were relaxed again in cells eight times as large, in r²SCAN at the lower cutoff and with no new search. Some bare vacancies then gave their electrons to the band, and fell by 0.4 to 1.5 eV (30% of r²SCAN's gap or more), so the small cell can hold forms that a film wouldn't. They were all three neutral ones whose filled level lay within 0.3 eV of the conduction edge, three of 13 from there to 0.7, and seven of nine at +1 within 0.6, but none of 13 deeper forms. With electrons kept at the defect, 39 levels moved by 0.05 eV (root mean square; 4% of that gap), and 81 formation energies by 0.06, but 20 others, in which more than five atoms move over 0.5 Å, by 0.18 (15%). At the same structures, 16 r²SCAN levels differed in VASP by 0.04 eV, and 40 formation energies by 0.07 (root mean squares; 3 and 5% of the gap). From each method's conduction edge, 29 levels lay on average 0.57 eV higher in r²SCAN than in the RPA with G₀W₀'s edge, and 0.40 higher in HSE06 (19 and 14% of G₀W₀'s gap). DD-PBE0's and HISS's differed from the RPA's by 2 and 5% of it (root mean squares), though their gaps are 17% wider. Those tests were made before starts that rearrange the film were added at −1. With about twice the starts, that form's energy then stayed within 0.05 eV at 11 of 16 sites, fell at two, by up to 0.7 eV (about half of r²SCAN's gap), and rose at three, by up to 0.5. In cells eight times as large, 20 forms with two electrons trapped beside one H were relaxed again too. Five of the nine whose filled level lay over r²SCAN's conduction edge or within 0.3 eV of it gave them to the band, but none of 11 deeper ones. With their electrons kept, their levels moved by 0.05 eV (root mean square; 3% of r²SCAN's gap). ", "lab_check": "We found no measured thermodynamic level or formation energy of this defect in an amorphous film, so those and their trends with composition are unchecked. In crystalline ZnO, r²SCAN makes H on an O site a shallow donor, as is observed. Five of hydrogen's harmonic wavenumbers in crystalline ZnO and In₂O₃ were 5.3% from measured ones in r²SCAN (root mean square, with the stretches' anharmonicity taken out), which just misses our bar of 5%. This defect's two were 8% low and 5% high. HSE06's gap of amorphous InGaZnO₄ is 21% under measured ones, and DD-PBE0's and HISS's are 8 to 9% over.", "cell": {"atoms": "In24 Ga36 Zn12 O102", "side_Å": 12.98, "film's_density_g/cm³": 5.81}, "site": "cell 7, site 124 (InGa2), an O that was chosen at random, apart from its cell's others", "that_O_in_the_perfect_film": {"its_metals_(and_how_many_O_each_has)": "Ga at 1.84 Å (4 O), Ga at 1.87 Å (5 O), In at 2.07 Å (5 O)", "Bader_charge_e": -1.32, "electron's_potential_energy_over_the_mean_at_O_eV": -0.47, "atoms_within_3.5_Å_xyz": "O 0.00 0.00 0.00; Ga -0.58 1.74 -0.02; Ga -0.16 -1.32 -1.31; In 0.82 -0.70 1.76; O 1.67 -2.10 -0.67; O 0.21 2.42 -1.57; O 0.68 -0.52 -2.77; O -2.41 1.77 -0.03; O -0.52 0.40 2.96; O -1.97 -0.86 -2.18; O -1.07 -2.85 -0.78; O -0.06 2.97 1.25; O 2.48 0.94 1.83; Ga 1.23 1.32 -2.68; O -0.35 -2.38 2.19; O 2.77 0.73 -1.77"}, "cell's_gap_eV": {"r²SCAN": 1.61, "HSE06": 2.69, "DD-PBE0": 3.7, "HISS": 3.66, "HSE06, relaxed": 2.75}, "calculated_static_permittivity_in_the_correction": 12.9, "charges": [{"charge": "+1", "starting_structures": "28", "hydrogen_is": "H on metal", "hydrogen": [{"nearest_O_Å": 2.765, "its_metals": "Ga at 1.62 Å (3 O), In at 1.98 Å (5 O)", "Bader_charge_e": -0.44}], "from_the_chosen_site_Å": 0.25, "film's_change": {"furthest_move": "O by 1.15 Å", "move_over_0.5_Å": "4 O, 1 Zn and 3 Ga", "bonds_broken": "1 Ga–O and 1 Zn–O", "bonds_made": "2 In–O, 3 Ga–O and 1 Zn–O"}, "atoms_within_3.5_Å_xyz": "H 0.00 0.00 0.00; Ga -0.57 1.52 -0.04; In 0.80 -1.12 1.42; O 0.74 -0.68 -2.57; O 0.14 2.25 -1.62; O -0.54 0.05 2.73; O -2.40 1.50 0.02; O 1.82 -2.22 -0.37; O 2.40 0.63 1.61; O -0.06 2.78 1.19; Ga -0.45 -2.04 -2.22; Ga 1.24 1.20 -2.71; O -1.15 -3.00 -0.88; O 2.79 0.63 -1.73; O -0.48 -2.69 1.98; Ga 2.85 -1.23 -1.57", "H's_wavenumbers_cm⁻¹": [1688, 925, 612], "formation_energy_eV": {"r²SCAN": 3.4, "HSE06": 3.54, "DD-PBE0": 4.01, "HISS": 4.23, "HSE06, relaxed": 3.62}, "of_which_the_images'_correction_in_r²SCAN_eV": 0.1, "a_lower_form_one_hop_away": {"hop": "from H on metal to a hydroxyl", "barrier_in_r²SCAN_eV": 1.56, "formation_energy_eV": {"r²SCAN": 3.12, "HSE06": 3.18, "DD-PBE0": 3.68, "HISS": 4.07, "HSE06, relaxed": 3.26}}, "to_add_for_a_free_energy_eV": {"note": "Those two gases can't be in equilibrium together. In H₂, water sets a far lower potential for O, which wasn't calculated."}}, {"charge": "0", "starting_structures": "10, of which 5 gave electrons to the conduction band", "hydrogen_is": "H on metal", "hydrogen": [{"nearest_O_Å": 2.613, "its_metals": "Ga at 1.63 Å (3 O), In at 2.07 Å (4 O)", "Bader_charge_e": -0.44}], "trapped_electrons": {"of_the_highest_filled_level": "Ga with 3 O has 22% (and gains 0.45 e), In with 4 O has 10% (and gains 0.26 e)", "closest_of_those_metals": "Ga–In at 2.95 Å, against 3.33 in the perfect film"}, "from_the_chosen_site_Å": 0.49, "film's_change": {"furthest_move": "O by 1.97 Å", "move_over_0.5_Å": "4 O, 1 Ga and 1 In", "bonds_broken": "1 In–O and 2 Ga–O", "bonds_made": "1 In–O and 1 Ga–O"}, "trapped_electrons'_Kohn–Sham_level_eV": {"r²SCAN": -0.32, "HSE06": -0.88, "DD-PBE0": -1.79, "HISS": -1.49, "HSE06, relaxed": -0.9}, "formation_energy_eV": {"r²SCAN": 5.23, "HSE06": 5.19, "DD-PBE0": 5.26, "HISS": 5.58, "HSE06, relaxed": 5.22}}, {"charge": "−1", "starting_structures": "66, of which 30 gave electrons to the conduction band, 7 trapped their charge elsewhere in the film and 2 went to another place or bonding", "hydrogen_is": "H on metal", "hydrogen": [{"nearest_O_Å": 2.563, "its_metals": "Ga at 1.54 Å (3 O)", "Bader_charge_e": -0.42}], "trapped_electrons": {"of_the_highest_filled_level": "In with 4 O has 18% (and gains 0.61 e), Ga with 3 O has 18% (and gains 0.61 e)", "closest_of_those_metals": "In–Ga at 2.62 Å, against 3.33 in the perfect film"}, "from_the_chosen_site_Å": 1.1, "film's_change": {"furthest_move": "O by 2.02 Å", "move_over_0.5_Å": "5 O, 1 Ga and 1 In", "bonds_broken": "1 In–O and 2 Ga–O", "bonds_made": "2 In–O and 1 Ga–O"}, "atoms_within_3.5_Å_xyz": "H 0.00 0.00 0.00; Ga 0.70 -1.09 -0.84; Ga 0.57 2.19 0.78; O 0.94 -0.04 -2.38; O -2.33 -0.89 0.70; In 1.56 0.17 2.13; O -0.47 -2.50 -0.75; O -1.30 2.24 0.72; Ga -2.19 -1.71 -0.88; O 0.49 -1.72 2.35; O 2.43 -1.67 -0.43; Zn -2.74 0.96 0.77; O 1.09 2.80 -0.95; Ga 1.77 1.64 -2.21", "H's_wavenumbers_cm⁻¹": [2027, 707, 569], "trapped_electrons'_Kohn–Sham_level_eV": {"r²SCAN": -0.6, "HSE06": -1.26, "DD-PBE0": -2.17, "HISS": -1.87}, "formation_energy_eV": {"r²SCAN": 5.14, "HSE06": 4.83, "DD-PBE0": 4.46, "HISS": 4.86}, "of_which_the_images'_correction_in_r²SCAN_eV": 0.07, "to_add_for_a_free_energy_eV": {"note": "Those two gases can't be in equilibrium together. In H₂, water sets a far lower potential for O, which wasn't calculated."}}], "level_(+1/−1)_from_the_conduction_edge_eV": {"r²SCAN": 0.87, "HSE06": 0.64, "DD-PBE0": 0.23, "HISS": 0.31}, "that_level_with_the_lower_forms_one_hop_away_eV": {"r²SCAN": 1.01, "HSE06": 0.82, "DD-PBE0": 0.39, "HISS": 0.39}, "stable_charge_at_the_conduction_edge,_before_any_hop": {"r²SCAN": "+1", "HSE06": "+1", "DD-PBE0": "+1", "HISS": "+1"}, "those_methods_agree_on_it": true, "formation_energy_of_this_site's_vacancy_with_no_H,_before_any_settling_elsewhere,_by_charge_eV": {"+2": {"r²SCAN": 4.47, "HSE06": 4.82, "DD-PBE0": 5.76, "HISS": 6.15, "HSE06, relaxed": 4.94}, "0": {"r²SCAN": 3.38, "HSE06": 3.22, "DD-PBE0": 3.28, "HISS": 3.63, "HSE06, relaxed": 3.25}}, "energy_of_filling_it_from_H₂,_for_each_H,_with_electrons_at_the_conduction_edge_eV": {"from charge 0 to +1": {"r²SCAN": 0.01, "HSE06": 0.31, "DD-PBE0": 0.72, "HISS": 0.6, "HSE06, relaxed": 0.38}, "from charge +2 to +1": {"r²SCAN": -1.08, "HSE06": -1.28, "DD-PBE0": -1.76, "HISS": -1.92, "HSE06, relaxed": -1.32}}, "notes": ["At charge 0, in r²SCAN, the highest filled level lies over the conduction edge or within 0.6 eV of it, so in a larger cell the band may take its electrons.", "At charge 0, the program warns of unconfirmed_state in HSE06, DD-PBE0 and relaxed HSE06.", "At charge −1, relaxing in HSE06 led to another structure, with a move of 1.0 Å, so that has no value.", "At charge −1, a start whose charge was trapped further off, and so doesn't count as this defect's, lay 0.8 eV lower in the search.", "At charge −1, the film doesn't go back once the defect is undone, but in r²SCAN stays 0.14 eV over where it began.", "HSE06's relaxation of the perfect film moved an atom by 0.5 Å, so its formation energies may include a change of the film's own."], "note_on_the_runs": "A run of rough relaxations has up to four, with the time of all and the steps of the longest.", "run_times": ["rough r²SCAN relaxations of a search, in our DFT code, 5 runs (174 atoms): 65 to 318 s each on 8 vCPUs (AMD EPYC).", "relaxations with a learned potential, and not DFT, 2 runs (174 atoms): 8 to 9 s each on one shared H100.", "rough r²SCAN relaxations of a search, in our DFT code, 45 runs (174 atoms): 83 to 3,254 s each on 4 vCPUs (AMD EPYC, Intel Xeon).", "r²SCAN relaxation and single point, in our DFT code, 5 runs (174 atoms): 172 to 921 s each on 8 vCPUs (AMD EPYC, Intel Xeon).", "single points in HSE06, DD-PBE0, HISS, with the search for lower states, in our DFT code, 3 runs (174 atoms): 45 to 208 s each on one H100.", "HSE06 relaxation and single point, in our DFT code, 3 runs (174 atoms): 25 to 85 s each on one H100.", "r²SCAN force constants by finite differences, in our DFT code, 3 runs (174 atoms): 170 to 354 s each on 8 vCPUs (AMD EPYC, Intel Xeon).", "the molecule O₂ in each method, in our DFT code (2 atoms): 42 s on one H200.", "the molecule H₂ in each method, in our DFT code (2 atoms): 59 s on one H200.", "rough r²SCAN relaxations of a search, in our DFT code (174 atoms): 10 s on one H200.", "r²SCAN relaxation and single point, in our DFT code (174 atoms): 14 s on one H200.", "single points in HSE06, DD-PBE0, HISS, with the search for lower states, in our DFT code (174 atoms): 54 s on one H200.", "HSE06 relaxation and single point, in our DFT code (174 atoms): 26 s on one H200.", "single points in r²SCAN, HSE06, DD-PBE0, HISS, with the search for lower states, in our DFT code (174 atoms): 125 s on one H200.", "single points in HSE06, with the search for lower states, in our DFT code (174 atoms): 35 s on one H200."]}